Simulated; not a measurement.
{"formula": "Hg2Ge2AsP3", "space_group": "C2", "property": "point defect", "of": {"defect": "P vacancy", "site": ["P", "4c", 0.2494, 0.2365, 0.282]}, "method": {"name": "HSE06 supercell at one k-point, with the atoms held where r²SCAN left them after a search in PBEsol, and corrected for its size", "program": "VASP 6.6.1, with our DFT code for the band gap and the permittivities, and pydefect 0.10.1 for the correction", "known_error": "Seven anion vacancies' levels were 0.5 eV from measured ones on average; those tests had no host whose gap r²SCAN closes."}, "notes": ["Only the nearest neighbours are listed, so longer bonds may be left out.", "The remaining notes are on the crystal's structure and ground state.", "The ground state's two gaps alone don't show whether spin–orbit coupling has inverted the bands."], "caution": "Some of these results are doubtful; see the notes after them.", "structure": {"cell": {"a": 12.421, "b": 5.773, "c": 5.803, "beta": 117.37}, "sites": [["Hg", "4c", 0.1303, 0, 0.8684], ["Ge", "4c", 0.1263, 0.4854, 0.38], ["As", "2a", 0, 0.7164, 0], ["P", "2b", 0, 0.2701, 0.5], ["P", "4c", 0.2494, 0.2365, 0.282]], "relaxed_in": "r²SCAN", "starting_structure": "a calculated one from the Open Quantum Materials Database"}, "values": {"host_band_gap_eV": 0.49, "stable_charges": [1, -1], "further_charges_may_be_stable": true, "transition_levels": [{"charges": "+1/-1", "above_valence_band_eV": 0.37, "below_conduction_band_eV": 0.12}]}, "ground_state": {"method": "r²SCAN", "program": "our DFT code", "energy_above_hull_meV_per_atom": 22, "magnetic_order": "none"}, "notes_on_the_results": {"notes": ["Charges from +3 to −3 were calculated, in a supercell of 48 atoms whose images lie 10.7 Å apart. There, at one mean-value k-point, away from Γ, VASP relaxed 20 defect structures with PBEsol, and then, with r²SCAN, the best at each charge that the defect held. A relaxation stops, often at its first step in the second functional, once it is predicted to gain under 4 meV more in the first or 8 meV in the second, and that gain is counted. One that runs out of steps may have up to 50 meV left. The size correction (after Kumagai and Oba) uses a static permittivity of 19 to 21 by axis, from our DFT code's perturbation theory with r²SCAN. That functional gives this crystal a direct gap of only 0.09 eV, so the permittivity is a rough one, from a coarse k-mesh that avoids the points of high symmetry. Of two sites it is on the one that is lowest at a charge of +3, by 0.02 eV in PBEsol. Its other charges were started only there, and on another site its levels may differ.", "VASP then ran HSE06 on three of the defect's structures and on the perfect cell, with the atoms held. Those are the states that were stable in r²SCAN or might become so, and the hybrid hasn't tested any other charge. The valence-band top is the perfect cell's highest level, moved by r²SCAN's step from its k-point to the true top, and the gap of 0.5 eV is HSE06's by our DFT code. Spin–orbit coupling is left out, and may narrow that gap by up to a few tenths of an eV.", "As the Fermi level rises through the gap, the defect's charge goes from +1 to −1. (+1/−1) lies 0.37 eV above the valence-band top and 0.12 eV below the conduction-band bottom. It takes more than one electron at once, but there the charge 0 lies 0.04 eV higher, so near that a negative U isn't shown.", "Counting from the valence-band top, the study from r²SCAN's energies, in the same gap, has (0/−1) at 0.13 eV.", "At a charge of +1, its 2 nearest Ge (at first 2.35 Å away) move by 0.1 to 0.3 Å inwards, and its 2 nearest Hg (at first 2.56 Å away) move about 0.4 Å outwards. At a charge of −1, one Hg atom nearby moves 1.5 Å towards the site, and then has 2 Ge at 2.79 Å, 2 P at 2.84 to 3.34 Å, 1 As at 3.15 Å and 1 Hg at 3.22 Å.", "The remaining notes are on the crystal's structure and ground state.", "In r²SCAN, a gap as narrow as this crystal's is often half the real one, or less."]}, "run_times": {"this_property": ["Our DFT code, r²SCAN single point (8 atoms, 48 k-points): 9 s on 4 vCPUs (Intel Xeon Platinum 8488C).", "Our DFT code, HSE06 single point (8 atoms, 75 k-points): 58 s on 16 vCPUs (AMD EPYC).", "Our DFT code, HSE06 single point with band energies (8 atoms, 75 k-points, bands at 5 k-points): 1.8 min on 16 vCPUs (AMD EPYC).", "Our DFT code, r²SCAN single point with band energies (8 atoms, 5×5×5 k-mesh, bands at 4 k-points): 12 s on 4 vCPUs (AMD EPYC).", "Our DFT code, r²SCAN DFPT permittivity and Born charges with their ground state (8 atoms, 50 k-points): 1.9 min on 16 vCPUs (AMD EPYC).", "Our DFT code, r²SCAN DFPT Γ-point phonons with their ground state (8 atoms, 50 k-points): 11 min on 16 vCPUs (AMD EPYC).", "pydefect, finite-size charge corrections, 23 runs: 1 to 4 s each on 4 vCPUs (AMD EPYC), summing to 51 s.", "Its runs, timed or not, include those on the perfect crystal, and the semilocal search for the defect's structures."]}}